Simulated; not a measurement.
{"material": "amorphous As₃₇Ga₂₃S₄₀", "family": "infrared chalcogenide glasses", "design": {"base": "S", "second": "As", "second_percent": 37, "third": "Ga", "third_percent": 23, "fourth": null, "fourth_percent": 0}, "nominal_atomic_percent": {"As": 37.0, "Ga": 23.0, "S": 40.0}, "method": "One cell of this glass, which learned potentials quenched from the melt and DFT then relaxed. One cell's values scatter about the glass's. The melts were cooled under a load, which was chosen to bring six trial glasses near their measured densities. So fast a quench leaves more disorder than a real glass has, and the composition may really crystallise or unmix. VASP then calculated the cells in r²SCAN+rVV10 at one k-point, without spin. A cell counts as relaxed if no force is over 0.15 eV/Å. A learned potential proposes how the ions follow a strain or a field, and directions in which it slides are pinned. That can leave one cell's modulus a fifth too high. The moduli are Voigt's averages, an upper bound. Neighbours are counted within 0.4 Å of the sum of their covalent radii but not across four-membered rings, and their means are over the atoms. The mean bond length averages each kind of bond's median. The formation energy is from the elements' crystals and molecules, whose runs had their own cutoff and k-meshes, with no correction. The electrons' responses are plain r²SCAN's. The spectrum is of independent electrons on a finer mesh, with the empty bands raised by HSE06's shift. Tauc's line is fitted where α is 100,000 to 400,000 per cm. The index is at 1550 nm, from that spectrum alone. The index leaves out the defects' absorption, below the Tauc gap or under 0.25 eV in r²SCAN. A nearly gapless cell's index can be a fifth from the others'.", "check_against_measurements": {"summary": "Against measurements on chalcogenide films and glasses, this method's mean error, and its root-mean-square error in a change, were: density 3% low and 4% (32 cases, and 1 with no value); Young's modulus 14% low and 20% (32 cases); index 7% high and 11% (18 cases); dielectric constant κ 4% high and 24% (8 cases, and 2 with no value); Tauc gap 22% low and 29% (27 cases). Over amorphous materials of all sorts, they were 1% high and 2% for 50 bond lengths, and 1% high and 13% for 53 coordination numbers. Between like materials the Tauc gap did no better than predicting no change. There were too few cases to judge dielectric constant κ. No formation energy or thermal conductivity was compared.", "properties": {"density": {"bar": "met", "least_change_taken_as_resolved": "10%"}, "Young's modulus": {"bar": "missed, with an error in a change of 20%, against a bar of 13% and 44% for predicting no change", "least_change_taken_as_resolved": "22%"}, "refractive index": {"bar": "missed, with an error in a change of 11%, against a bar of 3.5% and 22% for predicting no change", "least_change_taken_as_resolved": "13%"}, "mean bond length": {"bar": "missed, with an error in a change of 2.7% among films, against a bar of 2% and 22% for predicting no change", "least_change_taken_as_resolved": "4%"}, "mean coordination number": {"bar": "missed, with an error in a change of 13% (15% among films), against a bar of 10% and 69% for predicting no change", "least_change_taken_as_resolved": "17%"}}, "failed": {"Tauc gap, between like materials": "an error in a change of 29%, against a bar of 9% and 24% for predicting no change"}}, "atoms_in_the_cell": {"As": 37, "Ga": 23, "S": 40}, "density_g_per_cm3": 3.717, "youngs_modulus_gpa": 29.03, "mean_coordination": 3.06, "mean_bond_length_angstrom": 2.367, "formation_energy_ev_per_atom": -0.33, "bulk_modulus_gpa": 21.665, "shear_modulus_gpa": 11.37, "failures": [], "structure_from_the_learned_potential": {"cubic_cell_side_angstrom": 13.54, "positions_angstrom": {"As": [[2.347, 4.982, 10.646], [11.195, 7.478, 6.226], [3.928, 2.51, 1.808], [10.307, 12.696, 10.002], [7.702, 5.253, 9.18], [1.331, 13.352, 6.841], [5.497, 13.267, 5.645], [11.97, 2.16, 7.372], [8.799, 6.966, 6.505], [5.978, 11.519, 8.982], [0.018, 4.75, 5.002], [2.428, 11.884, 5.227], [11.364, 5.178, 9.318], [12.584, 12.364, 6.977], [0.735, 5.437, 7.301], [0.611, 11.997, 3.622], [6.676, 1.303, 2.87], [8.141, 10.802, 8.009], [13.198, 2.326, 5.264], [8.239, 4.552, 6.891], [6.736, 7.569, 3.483], [3.76, 4.75, 12.686], [4.243, 6.373, 9.915], [7.898, 1.424, 8.122], [5.648, 0.213, 8.142], [12.863, 12.418, 9.495], [7.642, 7.666, 8.591], [9.008, 10.677, 10.365], [7.915, 12.898, 1.817], [11.192, 5.286, 5.184], [13.376, 3.688, 8.822], [9.375, 12.989, 7.736], [10.593, 4.177, 7.265], [12.58, 7.026, 8.214], [7.75, 0.718, 5.015], [5.475, 4.303, 9.472], [8.905, 12.302, 4.047]], "Ga": [[3.855, 7.027, 7.622], [7.943, 3.388, 2.435], [1.374, 9.787, 5.921], [11.579, 1.723, 3.459], [11.88, 6.546, 0.154], [6.868, 11.502, 11.323], [12.482, 0.636, 13.227], [13.051, 10.128, 11.842], [9.581, 8.915, 12.008], [9.957, 8.909, 2.181], [1.436, 0.425, 2.432], [0.097, 8.695, 2.867], [8.967, 0.671, 11.431], [4.902, 10.08, 7.286], [6.834, 9.911, 0.589], [8.32, 6.365, 0.303], [2.081, 1.531, 12.444], [4.415, 3.8, 7.326], [1.633, 7.526, 13.004], [1.296, 11.416, 0.34], [5.342, 4.53, 4.462], [3.32, 0.998, 9.176], [10.241, 3.427, 0.288]], "S": [[5.948, 7.991, 7.068], [10.151, 6.691, 1.67], [8.459, 7.03, 11.75], [5.739, 9.82, 12.203], [3.621, 6.78, 0.049], [11.744, 8.232, 12.083], [2.267, 12.556, 8.768], [7.972, 4.088, 0.184], [2.537, 13.312, 0.469], [12.795, 10.224, 9.65], [12.786, 10.216, 6.58], [3.944, 1.463, 11.245], [2.196, 3.44, 0.318], [8.402, 8.942, 3.833], [12.591, 11.798, 13.443], [10.969, 13.127, 3.69], [0.276, 6.982, 1.289], [2.582, 2.571, 7.773], [6.128, 11.521, 1.998], [7.03, 13.488, 12.258], [4.457, 4.585, 2.406], [5.96, 11.052, 5.543], [13.146, 1.634, 1.654], [2.842, 9.146, 7.669], [10.285, 3.428, 2.596], [0.06, 1.485, 11.52], [6.564, 7.586, 1.211], [11.753, 9.861, 2.984], [11.796, 4.543, 12.728], [0.811, 6.515, 11.179], [5.626, 2.732, 5.727], [1.736, 9.789, 12.319], [10.225, 1.165, 13.313], [1.707, 10.421, 2.319], [8.634, 2.376, 10.022], [1.182, 7.926, 4.66], [3.719, 5.524, 5.875], [7.471, 5.313, 3.832], [9.148, 10.161, 0.366], [2.696, 1.897, 3.554]]}}, "structure_relaxed_by_dft": {"cubic_cell_side_angstrom": 13.622, "positions_angstrom": {"As": [[2.38, 5.03, 10.641], [11.25, 7.481, 6.25], [3.944, 2.517, 1.792], [10.326, 12.753, 10.062], [7.731, 5.294, 9.166], [1.263, 13.376, 6.926], [5.569, 13.418, 5.709], [12.037, 2.161, 7.42], [8.832, 6.968, 6.52], [6.007, 11.59, 9.039], [0.024, 4.754, 5.067], [2.433, 11.968, 5.32], [11.437, 5.183, 9.366], [12.603, 12.342, 7.015], [0.722, 5.433, 7.36], [0.631, 12.093, 3.67], [6.7, 1.342, 2.884], [8.157, 10.901, 8.019], [13.261, 2.325, 5.307], [8.286, 4.53, 6.887], [6.822, 7.643, 3.505], [3.774, 4.728, 12.691], [4.326, 6.428, 9.952], [7.884, 1.464, 8.234], [5.674, 0.221, 8.227], [12.888, 12.483, 9.549], [7.664, 7.707, 8.586], [9.055, 10.711, 10.391], [8.02, 13.049, 1.832], [11.281, 5.296, 5.199], [13.463, 3.659, 8.877], [9.371, 13.117, 7.816], [10.674, 4.177, 7.275], [12.636, 7.026, 8.265], [7.811, 0.783, 5.035], [5.501, 4.322, 9.5], [8.937, 12.426, 4.069]], "Ga": [[3.905, 7.09, 7.657], [7.95, 3.447, 2.448], [1.386, 9.827, 5.949], [11.639, 1.718, 3.487], [11.956, 6.603, 0.155], [6.924, 11.534, 11.405], [12.541, 0.63, 13.336], [13.126, 10.204, 11.937], [9.658, 8.975, 12.089], [10.051, 8.975, 2.185], [1.446, 0.435, 2.441], [0.112, 8.755, 2.873], [8.994, 0.645, 11.533], [4.914, 10.175, 7.328], [6.915, 10.015, 0.59], [8.391, 6.436, 0.287], [2.077, 1.526, 12.513], [4.401, 3.807, 7.361], [1.662, 7.548, 13.068], [1.305, 11.49, 0.368], [5.364, 4.573, 4.497], [3.297, 1.016, 9.203], [10.319, 3.465, 0.298]], "S": [[5.973, 8.086, 7.059], [10.222, 6.747, 1.673], [8.512, 7.095, 11.802], [5.784, 9.849, 12.3], [3.669, 6.751, 13.603], [11.833, 8.281, 12.144], [2.262, 12.63, 8.863], [8.038, 4.148, 0.201], [2.557, 13.401, 0.477], [12.88, 10.298, 9.725], [12.867, 10.205, 6.65], [3.928, 1.568, 11.272], [2.206, 3.46, 0.295], [8.51, 8.988, 3.882], [12.677, 11.865, 13.569], [11.027, 13.208, 3.847], [0.289, 7.032, 1.29], [2.572, 2.523, 7.704], [6.238, 11.635, 2.012], [7.061, 13.524, 12.363], [4.651, 4.548, 2.358], [6.069, 11.198, 5.642], [13.211, 1.647, 1.674], [2.863, 9.201, 7.715], [10.309, 3.418, 2.617], [0.048, 1.423, 11.6], [6.639, 7.671, 1.239], [11.842, 9.915, 3.051], [11.898, 4.578, 12.83], [0.85, 6.56, 11.205], [5.669, 2.77, 5.754], [1.733, 9.851, 12.429], [10.291, 1.194, 13.392], [1.722, 10.503, 2.368], [8.584, 2.374, 10.144], [1.193, 7.957, 4.674], [3.736, 5.557, 5.909], [7.524, 5.364, 3.905], [9.244, 10.242, 0.369], [2.701, 1.966, 3.546]]}}, "run_times": ["melt and quench on a learned NEP in LAMMPS, and an anneal on PET-MAD-S 1.6, 6 runs (100 atoms): 789 to 1,328 s each on 4 vCPUs (AMD EPYC, Intel Xeon).", "r²SCAN+rVV10 relaxation in VASP, 6 runs (100 atoms): 342 to 1,153 s each on 16 vCPUs (AMD EPYC, Intel Xeon).", "r²SCAN response to a field in VASP, 2 runs (100 atoms): 1,699 to 6,613 s each on 16 vCPUs (AMD EPYC).", "r²SCAN+rVV10 force constants in VASP, 2 runs (100 atoms): 576 to 655 s each on 16 vCPUs (AMD EPYC).", "r²SCAN+rVV10 elastic constants in VASP, 6 runs (100 atoms): 638 to 1,183 s each on 16 vCPUs (AMD EPYC, Intel Xeon).", "HSE06 levels in VASP, 4 runs (100 atoms): 125 to 176 s each on 16 vCPUs (AMD EPYC, Intel Xeon).", "r²SCAN optical spectrum in VASP, 4 runs (100 atoms): 381 to 569 s each on 16 vCPUs (AMD EPYC).", "r²SCAN response to a field in VASP, with no result, 2 runs: 101 to 4,638 s each on 16 vCPUs (AMD EPYC, Intel Xeon)."]}